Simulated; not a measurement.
{"formula": "Zr4V2In3C3", "space_group": "C2/c", "property": "plasma frequency and Fermi velocity", "method": {"name": "r²SCAN", "program": "The DFT code and BoltzTraP2 26.3.1", "known_error": "In our tests on 28 metals, its plasma frequencies missed the measured ones by 13% in the median and were mostly too high, most of all in the magnets Fe and FeSn, at 1.7 and 2.6 times the measured."}, "notes": ["BoltzTraP2 interpolated the bands from 3094 irreducible k-points. The sums over the Fermi surface are at 300 K, without spin–orbit coupling. The plasma frequency is Drude's, unscreened. All electrons are taken to have one mean free path λ, which isn't calculated. Correlations that make electrons heavier are left out."], "values": {"plasma_frequency_eV": 1.95, "rms_fermi_velocity_1e5_m_per_s": 2.36, "resistivity_times_mean_free_path_1e-16_ohm_m2": 33.9, "lowest_plasma_frequency_eV": 1.6, "highest_plasma_frequency_eV": 2.18, "resistivity_times_mean_free_path_along_best_axis_1e-16_ohm_m2": 27.7, "resistivity_times_mean_free_path_along_worst_axis_1e-16_ohm_m2": 46.0}, "structure": {"cell": {"a": 9.733, "b": 5.623, "c": 14.87, "beta": 102.71}, "sites": [["Zr", "8f", 0.1132, 0.0785, 0.0869], ["Zr", "8f", 0.218, 0.0855, 0.413], ["V", "8f", 0.062, 0.4147, 0.9305], ["In", "4e", 0, 0.8876, 0.25], ["In", "8f", 0.153, 0.4295, 0.2482], ["C", "4c", 0.25, 0.25, 0], ["C", "8f", 0.0785, 0.2641, 0.5001]], "relaxed_in": "r²SCAN", "starting_structure": "a calculated one from the Open Quantum Materials Database"}, "ground_state": {"method": "r²SCAN", "program": "dft", "energy_above_hull_meV_per_atom": 51, "magnetic_order": "none"}, "notes_on_the_results": {"notes": ["The plasma frequency is 2.18 eV along b, 2.01 at 6° from a and 1.60 at 6° from the normal to the ab plane, with a root mean square of 1.95. On their own k-mesh, these sums have 0.43 states per eV and atom at the Fermi level.", "The resistivity times λ is 27.7 × 10⁻¹⁶ Ω m² along b, 32.6 at 2° from a and 46.0 at 2° from the normal to the ab plane, with a harmonic mean of 33.9."]}, "run_times": {"this_property": ["r²SCAN single point with band energies, 13 runs (24 atoms, 120 k-points): from 62 s (bands at 61 k-points) to 3.4 min (bands at 773 k-points) on 16 vCPUs (Intel Xeon), summing to 26 min.", "BoltzTraP2, band interpolation and Boltzmann transport, 5 runs (24 atoms): from 3 s (9 bands, 61 irreducible k-points) to 47 s (10 bands, 3,094 irreducible k-points) on 4 vCPUs (AMD EPYC), summing to 61 s.", "Together these used 7.0 vCPU-hours."]}}